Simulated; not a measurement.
{"formula": "C4H14Br2N2NiO6", "space_group": "P2_1/c", "property": "orbital make-up of the electronic states", "method": {"name": "r²SCAN+U+rVV10 (U = 2.4 eV on Ni), with Löwdin's projections of the states", "program": "our DFT code", "known_error": "In our tests on eleven compounds of Cr to Ni, VASP's U, which acts on other orbitals than our DFT code's, gave the d states 1 to 9 points more of the valence edge, in one made the lowest empty state another band's, and moved the d states' centre up by up to 0.4 eV and the anion's p down by up to 0.6 in the five where those were compared, while another choice of orbitals often changes a share by 10 to 60% of itself."}, "notes": ["Our DFT code projects the states on free atoms' orbitals, made orthogonal by Löwdin's method, and our own script averages over energy, so counts and shares are approximate.", "A shell's centre is the mean energy of the middle 80% of its filled states, over all its element's atoms, and its marks are the means around their 10% and 90% points. Its count includes its share of the bonds, so a formally empty shell has one too.", "What a shell has below the lowest energy that is counted, as in the 2s bands of N, O and F, is left out, so its count can be short.", "Energies are from the valence-band top, and states are counted down to −12 eV. A shell may have gaps between its marks, so its centre is a mean and needn't be a level. Weight in a distant band can pull a mark far out, and the centre too.", "The U lowers the filled states of the shell that it acts on and raises the empty ones, so these figures depend on its size.", "The shares of the highest filled and the lowest empty state are means over any states that are degenerate with them. Those within 0.3 eV can differ, since a flatter band nearby can outweigh that state.", "The rest of the states lies in shells that aren't named, such as most elements' outer s, or in no orbital, as between the atoms. Most metals' empty p shells aren't projected on, so their neighbours' counts and shares take in part of that weight.", "These states are calculated without spin–orbit coupling, which would split Br 4p.", "The remaining notes are on the crystal's structure and ground state.", "In our tests on oxides of divalent Mn or Ni, the gap in r²SCAN with a U was mostly too narrow, by up to 1.8 eV.", "r²SCAN+U+rVV10 can choose the wrong magnetic order, or give one to a crystal that really has none."], "caution": "The crystal's structure or ground state is in some doubt; see the notes after the results.", "values": {"filled_shells": {"N 2p": {"electrons_per_atom": 3.8, "centre_eV": -7.81, "lower_mark_eV": -9.1, "upper_mark_eV": -4.8}, "H 1s": {"electrons_per_atom": 0.5, "centre_eV": -6.63, "lower_mark_eV": -8.8, "upper_mark_eV": -3.3}, "Ni 3d": {"electrons_per_atom": 8.2, "centre_eV": -2.09, "lower_mark_eV": -4.8, "upper_mark_eV": -0.6}, "C 2p": {"electrons_per_atom": 2.3, "centre_eV": -5.75, "lower_mark_eV": -8.8, "upper_mark_eV": -2.6}, "O 2p": {"electrons_per_atom": 4.8, "centre_eV": -3.7, "lower_mark_eV": -7.8, "upper_mark_eV": -0.9}, "Br 4p": {"electrons_per_atom": 5.7, "centre_eV": -0.8, "lower_mark_eV": -1.4, "upper_mark_eV": -0.3}}, "shares_within_0.3_eV_of_the_valence_band_top_percent": {"Br 4p": 48, "O 2p": 34, "Ni 3d": 12, "C 2p": 3, "N 2p": 1, "H 1s": 1, "the rest": 2}, "shares_within_0.3_eV_of_the_conduction_band_bottom_percent": {"Ni 3d": 82, "O 2p": 9, "C 2p": 3, "H 1s": 1, "the rest": 4}, "shares_of_the_highest_filled_state_percent": {"O 2p": 67, "Ni 3d": 21, "C 2p": 5, "Br 4p": 4, "H 1s": 1, "the rest": 2}, "shares_of_the_lowest_empty_state_percent": {"Ni 3d": 82, "O 2p": 7, "C 2p": 4, "H 1s": 2, "the rest": 5}, "other_spins_edge_below_the_valence_band_top_eV": 0.24, "other_spins_edge_above_the_conduction_band_bottom_eV": 0.35, "top_and_bottom_have_opposite_spins": true}, "structure": {"cell": {"a": 11.769, "b": 5.859, "c": 8.673, "beta": 111.3}, "sites": [["N", "4e", 0.3674, 0.2148, 0.9547], ["H", "4e", 0.0701, 0.6691, 0.1866], ["H", "4e", 0.1854, 0.7175, 0.1335], ["H", "4e", 0.2597, 0.1823, 0.7033], ["H", "4e", 0.2758, 0.0359, 0.2805], ["H", "4e", 0.3523, 0.0595, 1.0005], ["H", "4e", 0.3854, 0.1634, 0.5471], ["H", "4e", 0.4446, 0.205, 0.9247], ["Ni", "2a", 0, 0, 0], ["C", "4e", 0.1421, 0.2545, 0.8328], ["C", "4e", 0.262, 0.2127, 0.308], ["O", "4e", 0.0485, 0.1534, 0.2312], ["O", "4e", 0.0969, 0.7091, 0.0952], ["O", "4e", 0.1453, 0.1296, 0.9523], ["Br", "4e", 0.389, 0.7006, 0.158]], "relaxed_in": "r²SCAN+U+rVV10 (U = 2.4 eV on Ni)", "starting_structure": "a measured one from the Crystallography Open Database"}, "ground_state": {"method": "r²SCAN+U+rVV10", "program": "our DFT code", "energy_above_hull_meV_per_atom": 84, "magnetic_order": "ferromagnetic", "kind_of_order_is_decided_in_this_method": false}, "notes_on_the_results": {"notes": ["The remaining notes are on the crystal's structure and ground state.", "The magnetic order is undecided, since the lowest states are too close to rank with confidence."]}, "run_times": {"this_property": ["Our DFT code, r²SCAN+U+rVV10 single point with density of states (58 atoms, 45 k-points, 350-point k-mesh for the density of states, spin-polarised): 2.8 min on 16 vCPUs (AMD EPYC)."]}}